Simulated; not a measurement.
{"formula": "KPbVO4", "space_group": "Pnma", "property": "orbital make-up of the electronic states", "method": {"name": "r²SCAN, with Löwdin's projections of the states", "program": "our DFT code", "known_error": "In our tests on 61 crystals, our DFT code and VASP agreed within 0.05 eV on a centre and 1 point on a share nine times in ten, but another choice of orbitals often changes a share by 10 to 60% of itself, and typically moves a centre by 0.1 eV, or by 0.3 for an early metal's d and 0.7 for a metal's p."}, "notes": ["Our DFT code projects the states on free atoms' orbitals, made orthogonal by Löwdin's method, and our own script averages over energy, so counts and shares are approximate.", "A shell's centre is the mean energy of the middle 80% of its filled states, over all its element's atoms, and its marks are the means around their 10% and 90% points. Its count includes its share of the bonds, so a formally empty shell has one too.", "What a shell has below the lowest energy that is counted, as in the 2s bands of N, O and F, is left out, so its count can be short.", "Energies are from the valence-band top, and states are counted down to −12 eV, or −17 for K 3p and Pb 6s. A shell may have gaps between its marks, so its centre is a mean and needn't be a level. Weight in a distant band can pull a mark far out, and the centre too.", "The shares of the highest filled and the lowest empty state are means over any states that are degenerate with them. Those within 0.3 eV can differ, since a flatter band nearby can outweigh that state.", "The rest of the states lies in shells that aren't named, such as most elements' outer s, or in no orbital, as between the atoms. Most metals' empty p shells aren't projected on, so their neighbours' counts and shares take in part of that weight.", "These states are calculated without spin–orbit coupling, which would split Pb 6p.", "The remaining notes are on the crystal's structure and ground state.", "In a chromate or an alkali metal's vanadate, the gap in r²SCAN can be too wide, as four were by 15 to 23% in our tests.", "With spin–orbit coupling a gap in r²SCAN is usually too narrow, so it needn't be nearer the real one than the gap without."], "structure": {"cell": {"a": 7.733, "b": 5.769, "c": 10.105}, "sites": [["K", "4c", 0.1839, 0.25, 0.0951], ["Pb", "4c", 0.0114, 0.25, 0.7178], ["V", "4c", 0.2502, 0.25, 0.4222], ["O", "4c", 0.0386, 0.25, 0.3859], ["O", "4c", 0.2764, 0.25, 0.5936], ["O", "8d", 0.1538, 0.5066, 0.8581]], "relaxed_in": "r²SCAN", "starting_structure": "a calculated one from the Materials Project"}, "values": {"filled_shells": {"K 3p": {"electrons_per_atom": 6.0, "centre_eV": -11.78, "lower_mark_eV": -11.8, "upper_mark_eV": -11.7}, "Pb 6s": {"electrons_per_atom": 1.8, "centre_eV": -5.16, "lower_mark_eV": -6.8, "upper_mark_eV": -0.6}, "Pb 6p": {"electrons_per_atom": 0.9, "centre_eV": -2.97, "lower_mark_eV": -3.8, "upper_mark_eV": -0.9}, "V 3d": {"electrons_per_atom": 3.0, "centre_eV": -3.11, "lower_mark_eV": -3.9, "upper_mark_eV": -1.9}, "O 2p": {"electrons_per_atom": 4.9, "centre_eV": -2.09, "lower_mark_eV": -3.8, "upper_mark_eV": -0.7}}, "shares_within_0.3_eV_of_the_valence_band_top_percent": {"O 2p": 70, "Pb 6s": 20, "Pb 6p": 5, "V 3d": 3, "the rest": 2}, "shares_within_0.3_eV_of_the_conduction_band_bottom_percent": {"V 3d": 64, "O 2p": 21, "Pb 6p": 11, "the rest": 4}, "shares_of_the_highest_filled_state_percent": {"O 2p": 69, "Pb 6s": 22, "Pb 6p": 4, "V 3d": 2, "the rest": 2}, "shares_of_the_lowest_empty_state_percent": {"V 3d": 63, "Pb 6p": 17, "O 2p": 17, "the rest": 3}}, "ground_state": {"method": "r²SCAN", "program": "our DFT code", "energy_above_hull_meV_per_atom": 0, "magnetic_order": "none"}, "notes_on_the_results": {"notes": ["The highest energy at which K 3p holds most of the states is −11.72 eV, and the next band begins 4.95 eV above that."]}, "run_times": {"this_property": ["Our DFT code, r²SCAN single point with density of states (28 atoms, 60 k-points, 420-point k-mesh for the density of states): 68 s on 16 vCPUs (AMD EPYC)."]}}